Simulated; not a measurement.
{"formula": "LaCuNb2O7Cl", "space_group": "Pbam", "property": "electric field gradients and quadrupole couplings", "method": {"name": "r²SCAN+U (U = 3 eV on Cu)", "program": "dft", "known_error": "In our tests on 74 crystals, none a known magnet or with a U, 83 quadrupole couplings lay typically 10% from the measured ones, but small ones can be far off, and in four salts with nearly degenerate d orbitals Fe's Mössbauer splittings were mostly 1.6 to 3 times too large."}, "notes": ["The gradients are for atoms at rest. Vzz is the tensor's principal value of largest size. A coupling is the size of eQVzz/h, for the isotope's tabulated quadrupole moment Q (Stone, IAEA, INDC(NDS)-0833, 2021). A site's number counts its element's sites in the structure's order.", "The gradients are those of the magnetic state, whose order, uneven filling of the orbitals or slight distortion can give a site a gradient or an asymmetry that the structure's symmetry forbids. Where it makes a site's atoms differ, the largest is given. An NQR line leaves out the hyperfine field of that order, which would split it.", "The remaining notes are on the crystal's structure and ground state.", "In our tests on ten oxides and oxychlorides of divalent Cu, the gap in r²SCAN with a U missed measured ones by 0.4 eV on average, and was from 1.0 too narrow to 0.4 too wide.", "r²SCAN+U can choose the wrong magnetic order, or give one to a crystal that really has none."], "caution": "Some of these results are doubtful; see the notes after them.", "values": {"sites": {"La": {"Vzz_1e21_V_per_m2": 7.8, "asymmetry": 0.91, "isotope": "139La", "quadrupole_coupling_size_MHz": 38.8, "highest_NQR_line_MHz": 7.58}, "Cu": {"Vzz_1e21_V_per_m2": -10.3, "asymmetry": 0.09, "Vzz_axis": "at 87° to its shortest bond (to O)", "isotope": "63Cu", "quadrupole_coupling_size_MHz": 55.1, "highest_NQR_line_MHz": 27.6}, "Nb": {"Vzz_1e21_V_per_m2": -2.6, "asymmetry": 0.25, "isotope": "93Nb", "quadrupole_coupling_size_MHz": 20.1, "highest_NQR_line_MHz": 3.34}, "O1": {"Vzz_1e21_V_per_m2": -3.18, "asymmetry": 0.56, "isotope": "17O", "quadrupole_coupling_size_MHz": 1.97, "highest_NQR_line_MHz": 0.56}, "O2": {"Vzz_1e21_V_per_m2": -2.59, "asymmetry": 0.94, "isotope": "17O", "quadrupole_coupling_size_MHz": 1.61, "highest_NQR_line_MHz": 0.429}, "O3": {"Vzz_1e21_V_per_m2": 1.81, "asymmetry": 0.19, "isotope": "17O", "quadrupole_coupling_size_MHz": 1.12, "highest_NQR_line_MHz": 0.335}, "O4": {"Vzz_1e21_V_per_m2": 2.4, "asymmetry": 0.29, "isotope": "17O", "quadrupole_coupling_size_MHz": 1.48, "highest_NQR_line_MHz": 0.438}, "O5": {"Vzz_1e21_V_per_m2": -2.97, "asymmetry": 0.86, "isotope": "17O", "quadrupole_coupling_size_MHz": 1.84, "highest_NQR_line_MHz": 0.497}, "Cl": {"Vzz_1e21_V_per_m2": -15.3, "asymmetry": 0.49, "isotope": "35Cl", "quadrupole_coupling_size_MHz": 30.3, "highest_NQR_line_MHz": 15.7}}}, "structure": {"cell": {"a": 7.761, "b": 7.775, "c": 11.77}, "sites": [["La", "4g", 0, 0.2398, 0], ["Cu", "4h", 0.2317, 0.494, 0.5], ["Nb", "8i", 0.248, 0.5001, 0.1923], ["O", "4e", 0, 0, 0.179], ["O", "4f", 0, 0.5, 0.1378], ["O", "4g", 0.2105, 1, 0], ["O", "8i", 0.2216, 0.4998, 0.342], ["O", "8i", 0.2499, 0.75, 0.1544], ["Cl", "4h", 0.0739, 0.2317, 0.5]], "relaxed_in": "r²SCAN+U (U = 3 eV on Cu)", "starting_structure": "a calculated one from the Open Quantum Materials Database"}, "ground_state": {"method": "r²SCAN+U", "program": "dft", "energy_above_hull_meV_per_atom": 31, "magnetic_order": "ferromagnetic", "kind_of_order_is_decided_in_this_method": false}, "notes_on_the_results": {"notes": ["Among the atoms of Cu, Vzz lies along 2 different directions.", "By Löwdin's projections, Cu's d orbitals hold 9.29 electrons, and dxy + dx²−y² − (dxz + dyz)/2 − dz² is −0.58, with z along the axis of Vzz. These counts move charge from anions to cations, so they compare only between sites with like neighbours, and to about 0.03 electron. A positive imbalance makes Vzz more positive, but uneven p orbitals, which aren't counted, often outweigh it.", "Where the asymmetry is near 1, Vzz's sign and axis say little.", "The remaining notes are on the crystal's structure and ground state.", "The magnetic order is undecided, since the lowest states are too close to rank with confidence.", "The gap depends on the order: in r²SCAN+U and on the same k-points, another state, with opposed spins and no net moment, has a gap that is 0.11 eV wider.", "The electrons with a U may settle in several states, and this is the lowest that a search found in this cell."]}, "run_times": {"this_property": ["r²SCAN+U single point with electric field gradients (48 atoms, 64 k-points, spin-polarised): 1.8 min on 16 vCPUs (AMD EPYC).", "r²SCAN+U single point (48 atoms, 64 k-points, spin-polarised): 2.2 min on 16 vCPUs (AMD EPYC).", "Together these used 63 vCPU-minutes."]}}